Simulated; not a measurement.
{"formula": "HfC", "space_group": "Fm-3m", "property": "relaxed structure and ground state", "method": {"name": "r²SCAN+D3", "program": "dft", "in_general": "The crystal is relaxed with density functional theory in a plane-wave PAW code, using r²SCAN+D3, with spin. That is r²SCAN, a meta-GGA functional, with the D3(BJ) correction for dispersion forces. DFT starts from a learned potential's guess (PET-MAD or PET-OMat) where that lies near the starting structure, and from the starting structure too where the guess goes far. A few collinear magnetic orders are tried wherever a moment survives, and the relaxation keeps the starting symmetry unless such an order lowers it. All this is at 0 K, for perfectly ordered crystals, without zero-point energy, spin–orbit coupling or a Hubbard U. D3 adds an attraction between pairs of atoms, whose strength goes by their elements and their numbers of neighbours. It is used with Becke–Johnson damping and without its three-body term. D4 has one, but its pair terms differ too, since they depend on charges and have other fitted numbers. In the binding between layers, chains or molecules, that difference outweighed the triples in about half of 38 crystals that we compared. For some elements the pairs' strength can change abruptly with the number of neighbours, which put steps of up to 75 meV per atom in the energies of their measured crystals as we scaled the cells. Such steps turned up with Cr, Mn, Fe, Co, Ni, Ge, Mo, Tc, Ru, Pd, In, Sn, W, Re, Tl and Pb, though seldom with some of them."}, "values": {"volume_Å3_per_atom": 12.38, "density_g_per_cm3": 12.78, "formation_energy_eV_per_atom": -1.113, "band_gap_eV": 0.0, "magnetic_order": "none"}, "structure": {"cell": {"a": 4.627}, "sites": [["Hf", "4a", 0, 0, 0], ["C", "4b", 0.5, 0.5, 0.5]], "relaxed_in": "r²SCAN+D3", "starting_structure": "a calculated one from the Materials Project", "before_relaxation": {"space_group": "Fm-3m", "cell": {"a": 4.634}, "sites": [["Hf", "4a", 0, 0, 0], ["C", "4b", 0.5, 0.5, 0.5]]}}, "notes_on_the_results": {"notes": ["Relaxed HfC: space group Fm-3m, 2 atoms in the primitive cell, 12.38 Å³ per atom, 12.78 g/cm³", "Neighbours: Hf has 6 C at 2.31 Å and 12 Hf at 3.27 Å [HfC₆ octahedron]. C has 6 Hf at 2.31 Å.", "Formation energy: −1.113 eV per atom, from hcp Hf (space group P6_3/mmc) and graphite (space group P6_3/mmc).", "Magnetism: no moments. No lower state came from starting with parallel spins.", "Band gap (r²SCAN+D3): none, so it is a metal. Its electrons could fill whole bands, but these overlap the next by at least 1.49 eV. The density of states at the Fermi level, averaged over about 0.1 eV, is 0.12 per eV per atom."]}, "run_times": {"this_calculation": ["r²SCAN+D3 single point, 4 runs (2 atoms): from 1 s (13×13×13 k-mesh, light settings) to 4 s (13×13×13 k-mesh, spin-polarised, light settings) on 4 vCPUs (AMD EPYC), summing to 10 s.", "r²SCAN+D3 relaxation, 2 runs (2 atoms, 4 steps): 4 s (15×15×15 k-mesh) and 8 s (20×20×20 k-mesh) on 4 vCPUs (AMD EPYC).", "r²SCAN+D3 single point with band energies (2 atoms, 12×12×12 k-mesh, bands at 256 k-points): 3 s on 4 vCPUs (AMD EPYC).", "s-dftd3, D3 dispersion energies at several volumes (2 atoms): 1 s on 4 vCPUs (Intel Xeon).", "Together these used 1.7 vCPU-minutes."]}}